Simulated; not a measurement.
{"formula": "GaAl3Sb4", "space_group": "P-43m", "property": "piezoelectric response", "method": {"name": "r²SCAN+rVV10, from the Berry phases and stresses of strained cells, the Born charges and the vibrations at Γ, at 0 K, with the response to a field in r²SCAN", "program": "dft", "known_error": "In our tests of r²SCAN on three crystals like wurtzite, d₃₃ was 2 to 20% from the measured one, and a soft crystal's coefficients, or those whose electrons' and atoms' parts largely cancel, can be much further off."}, "notes": ["The coefficients are the independent ones of one domain, in Voigt's notation, with x along a and y in the plane of a and b. e is for a held strain, and d for a free crystal.", "The values leave out spin–orbit coupling.", "The remaining notes are on the crystal's structure and ground state.", "Without spin–orbit coupling, a narrow gap in r²SCAN+rVV10 of a compound of Sb, Te, Hg or Tl can be too wide as well as too narrow.", "With spin–orbit coupling a gap in r²SCAN+rVV10 is usually too narrow, so it needn't be nearer the real one than the gap without."], "caution": "Some of these results are doubtful; see the notes after them.", "values": {"largest_longitudinal_e_C_per_m2": 0.13, "largest_longitudinal_d_pC_per_N": 1.6, "largest_shear_d_pC_per_N": 2.8, "size_of_hydrostatic_d_pC_per_N": 0.0, "largest_longitudinal_g_mV_m_per_N": 14.5, "largest_thickness_coupling_k2_percent": 0.1, "largest_shear_thickness_coupling_k2_percent": 0.3, "largest_clamped_film_e31f_C_per_m2": 0.12, "largest_harvesting_figure_GPa": 0.1, "e_C_per_m2": {"e14": -0.12}, "d_pC_per_N": {"d14": -2.8}, "elastic_constants_GPa": {"C11": 87.4, "C12": 41.9, "C44": 41.7}}, "structure": {"cell": {"a": 6.146}, "sites": [["Ga", "1a", 0, 0, 0], ["Al", "3c", 0, 0.5, 0.5], ["Sb", "4e", 0.2494, 0.2494, 0.2494]], "relaxed_in": "r²SCAN+rVV10", "starting_structure": "an ordered model of a disordered alloy, made by putting other elements into a structure from the Materials Project or the Crystallography Open Database and relaxing it with the learned potential PET-OMat"}, "ground_state": {"method": "r²SCAN+rVV10", "program": "dft", "energy_above_hull_meV_per_atom": 2, "magnetic_order": "none"}, "notes_on_the_results": {"notes": ["The longitudinal e is largest in size along [111], at −0.13 C/m². Of that, −0.67 comes from the electrons with the atoms held, and +0.54 from the atoms' shifts, to which the vibration at 313 cm⁻¹ (82% Al and 17% Sb, by kinetic energy) gives +0.33.", "A plate's most nearly longitudinal thickness vibration has a coupling k² of up to 0.1%, with the plate's normal along [111]. Along it, the static permittivity with the cell held is 12.5, and the stiffness against stretching is 113 GPa. A shear thickness vibration's k² is up to 0.3%, with the normal along [110]. Its motion is along (x, y, z) = (0.00, 0.00, 1.00), with an e of 0.12 C/m² in size and a stiffness at zero field of 41.7 GPa. The static permittivity along that normal is 12.5.", "In a film that its substrate holds in the plane, the transverse coefficient e₃₁,f, which is the charge on its faces for a stretch in the plane, is up to 0.12 C/m² in size, with the film's normal along [001]. With that normal, e₃₁,f is −0.12 C/m² for a stretch along (x, y, z) = (0.71, 0.71, 0.00), against +0.12 for one across that. Of the −0.12, −0.58 comes from the electrons with the atoms held, and +0.46 from the atoms' shifts, to which the vibration at 313 cm⁻¹ (82% Al and 17% Sb, by kinetic energy) gives +0.29. The harvesting figure e₃₁,f²/ε is up to 0.1 GPa, with the normal along [001], where the film's relative permittivity is 12.5.", "In size, the largest longitudinal d is 1.6 pC/N, along [111]. The largest voltage coefficient g of a plate with electrodes on its faces, which is d over the free crystal's permittivity, both along its normal, is 14.5 mV m/N, along [111]. The largest shear coefficient of any cut is 2.8 pC/N in size, with the field along [001], and the shear in the plane normal to the field. The crystal isn't polar, so an equal pressure on all sides gives no polarisation.", "The electrons' and the atoms' parts largely cancel, so e and the figures that follow from it are rough."]}, "run_times": {"this_property": ["r²SCAN+rVV10 finite-difference Γ-point phonons with their ground state (8 atoms, 5×5×5 k-mesh): 16 s on 16 vCPUs (AMD EPYC).", "r²SCAN DFPT permittivity and Born charges with their ground state (8 atoms, 5×5×5 k-mesh, 7×7×7 k-mesh for the density and further k-points of its own for the field's response): 25 s on 16 vCPUs (AMD EPYC).", "r²SCAN+rVV10 single point with Berry-phase polarisation (8 atoms, 8×8×8 k-mesh): 27 s on 4 vCPUs (AMD EPYC).", "r²SCAN+rVV10 single point with Berry-phase polarisation, 2 runs (8 atoms, 8×8×8 k-mesh): 20 to 31 s each on 16 vCPUs (AMD EPYC).", "Together these used 26 vCPU-minutes."]}}